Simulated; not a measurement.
{"formula": "CsGa3S5", "space_group": "P2_1/c", "property": "phonon spectrum", "method": {"name": "harmonic phonons by finite displacements in r²SCAN+rVV10", "program": "The DFT code for the forces and phonopy 4.13 for the interpolation, with our own scripts for the force constants and sums", "known_error": "In our tests of r²SCAN on insulators without moments, the highest optical frequency at Γ, without any longitudinal shift, was typically 1.3% from the measured one (91 crystals) and the entropy at 298 K 1.2% (62), with nine in ten within about 6 and 4%, but one soft polar mode was 30% too low."}, "notes": ["The force constants are from frozen waves at 8 distinct wavevectors, on a superlattice that is at least 13 Å across.", "The LO–TO splitting is from Born charges and ε∞ found by perturbation theory with r²SCAN.", "The sums over the modes are given whether or not the crystal survives to each temperature, and leave out anharmonicity and thermal expansion.", "An instability between the calculated wavevectors could be missed, as could a weak one to a uniform strain.", "The Debye temperature is that of a Debye spectrum with the same mean frequency, and can lie far from the usual one, which rests on the sound waves.", "The dispersion's lines are in the reciprocal axes of the conventional cell, and run from Γ up to the wave that doubles the primitive cell. A point with * is interpolated, which is least sure for the lowest branches, and can make a real mode imaginary. At ζ = 0 the longitudinal modes have their shift for that direction. Only the lowest and the highest modes are listed, and … stands for the rest.", "Wavevectors q are in the reciprocal axes of the conventional cell.", "The remaining notes are on the crystal's structure and ground state.", "The gap in r²SCAN+rVV10 is typically 20 to 30% too narrow, by our tests."], "values": {"has_imaginary_modes": false, "highest_frequency_cm-1": 428, "optical_frequencies_at_gamma_cm-1": [30, 40, 44, 46, 47, 48, 49, 49, 51, 55, 59, 61, 67, 69, 71, 73, 74, 75, 76, 80, 84, 85, 88, 92, 92, 95, 96, 100, 103, 108, 108, 109, 110, 111, 111, 116, 120, 120, 123, 125, 127, 133, 133, 141, 142, 142, 144, 151, 154, 155, 161, 163, 164, 166, 170, 179, 194, 228, 229, 257, 261, 277, 283, 288, 291, 291, 292, 302, 305, 307, 315, 315, 323, 324, 327, 327, 332, 333, 335, 336, 340, 341, 342, 346, 347, 350, 355, 357, 362, 365, 365, 372, 378, 378, 381, 388, 389, 396, 396, 402, 406, 415, 418, 423, 428], "frequencies_at_zone_boundary_cm-1": {"q = (1/2, 0, 0)": [22, 25, 32, 34, 37, 44, 44, 45, 46, 48, 50, 51, 53, 60, 60, 64, 66, 73, 74, 74, 76, 77, 80, 84, 85, 87, 92, 94, 95, 96, 100, 103, 107, 107, 109, 110, 111, 112, 116, 121, 121, 124, 125, 128, 133, 134, 141, 142, 142, 144, 150, 155, 157, 160, 161, 166, 166, 169, 180, 194, 228, 229, 257, 261, 277, 283, 288, 290, 291, 292, 302, 305, 312, 315, 315, 322, 324, 329, 330, 330, 336, 338, 338, 340, 340, 342, 346, 347, 350, 354, 356, 362, 365, 365, 373, 376, 378, 381, 388, 393, 394, 399, 403, 413, 415, 424, 427, 428], "q = (0, 1/2, 0)": [23, 23, 27, 27, 42, 42, 45, 45, 48, 48, 51, 51, 57, 57, 59, 59, 69, 69, 71, 71, 75, 75, 82, 82, 88, 88, 93, 93, 94, 94, 105, 105, 106, 106, 111, 111, 111, 111, 116, 116, 123, 123, 128, 128, 136, 136, 138, 138, 143, 143, 152, 152, 157, 157, 164, 164, 170, 170, 189, 189, 229, 229, 259, 259, 285, 285, 286, 286, 292, 292, 305, 305, 310, 310, 321, 321, 326, 326, 330, 330, 336, 336, 341, 341, 342, 342, 349, 349, 353, 353, 360, 360, 365, 365, 375, 375, 384, 384, 388, 388, 399, 399, 409, 409, 417, 417, 426, 426], "q = (1/2, 1/2, 0)": [30, 30, 34, 34, 40, 40, 43, 43, 47, 47, 52, 52, 56, 56, 62, 62, 66, 66, 72, 72, 76, 76, 82, 82, 86, 86, 93, 93, 94, 94, 104, 104, 106, 106, 110, 110, 112, 112, 116, 116, 123, 123, 128, 128, 135, 135, 139, 139, 143, 143, 151, 151, 156, 156, 164, 164, 170, 170, 188, 188, 228, 228, 259, 259, 284, 284, 286, 286, 292, 292, 305, 305, 311, 311, 321, 321, 327, 327, 330, 330, 336, 336, 340, 340, 343, 343, 348, 348, 352, 352, 360, 360, 364, 364, 373, 373, 384, 384, 386, 386, 400, 400, 406, 406, 419, 419, 428, 428], "q = (1/2, 1/2, 1/2)": [35, 35, 42, 42, 46, 46, 47, 47, 48, 48, 56, 56, 62, 62, 68, 68, 72, 72, 75, 75, 80, 80, 80, 80, 92, 92, 96, 96, 100, 100, 104, 104, 108, 108, 114, 114, 114, 114, 123, 123, 128, 128, 134, 134, 136, 136, 138, 138, 140, 140, 143, 143, 157, 157, 161, 161, 167, 167, 177, 177, 244, 244, 244, 244, 279, 279, 289, 289, 291, 291, 305, 305, 310, 310, 312, 312, 323, 323, 331, 331, 335, 335, 341, 341, 343, 343, 358, 358, 359, 359, 364, 364, 368, 368, 375, 375, 385, 385, 386, 386, 398, 398, 404, 404, 415, 415, 425, 425], "q = (1/2, 0, 1/2)": [37, 37, 41, 41, 46, 46, 48, 48, 49, 49, 55, 55, 62, 62, 64, 64, 70, 70, 77, 77, 82, 82, 84, 84, 88, 88, 96, 96, 102, 102, 106, 106, 109, 109, 111, 111, 114, 114, 120, 120, 129, 129, 134, 134, 137, 137, 139, 139, 141, 141, 147, 147, 155, 155, 159, 159, 165, 165, 178, 178, 242, 242, 246, 246, 279, 279, 286, 286, 294, 294, 305, 305, 308, 308, 317, 317, 321, 321, 331, 331, 337, 337, 339, 339, 344, 344, 358, 358, 358, 358, 364, 364, 369, 369, 374, 374, 382, 382, 390, 390, 396, 396, 404, 404, 415, 415, 425, 425], "q = (0, 1/2, 1/2)": [38, 38, 40, 40, 46, 46, 52, 52, 52, 52, 53, 53, 55, 55, 69, 69, 69, 69, 77, 77, 81, 81, 81, 81, 92, 92, 96, 96, 100, 100, 105, 105, 108, 108, 113, 113, 114, 114, 124, 124, 129, 129, 134, 134, 137, 137, 139, 139, 139, 139, 143, 143, 159, 159, 160, 160, 166, 166, 177, 177, 244, 244, 244, 244, 279, 279, 290, 290, 291, 291, 306, 306, 310, 310, 312, 312, 322, 322, 330, 330, 336, 336, 341, 341, 342, 342, 358, 358, 360, 360, 363, 363, 367, 367, 378, 378, 385, 385, 386, 386, 399, 399, 401, 401, 415, 415, 424, 424], "q = (0, 0, 1/2)": [39, 39, 42, 42, 46, 46, 49, 49, 50, 50, 54, 54, 59, 59, 63, 63, 68, 68, 76, 76, 82, 82, 83, 83, 89, 89, 96, 96, 101, 101, 107, 107, 110, 110, 112, 112, 113, 113, 120, 120, 130, 130, 133, 133, 137, 137, 140, 140, 141, 141, 147, 147, 156, 156, 160, 160, 164, 164, 178, 178, 242, 242, 246, 246, 279, 279, 286, 286, 294, 294, 305, 305, 310, 310, 314, 314, 321, 321, 332, 332, 336, 336, 338, 338, 344, 344, 358, 358, 358, 358, 364, 364, 367, 367, 378, 378, 382, 382, 390, 390, 399, 399, 400, 400, 415, 415, 424, 424]}, "dispersion_cm-1": {"(ζ, 0, 0)": {"ζ = 0": [0, 0, 0, 30, 40, 44, 46, 47, 48, 49, 49, 51, 56, 59, 61, 69, 71, "…", 415, 416, 423, 425, 428], "ζ = 1/4*": [14, 15, 23, 35, 38, 44, 44, 45, 47, 48, 49, 51, 54, 60, 61, "…", 414, 415, 424, 426, 428], "ζ = 1/2": [22, 25, 32, 34, 37, 43, 44, 45, 46, 48, 49, 51, 53, 60, 60, "…", 413, 415, 424, 427, 428]}, "(0, ζ, 0)": {"ζ = 0": [0, 0, 0, 30, 40, 44, 46, 47, 48, 49, 49, 52, 55, 59, 61, 67, 69, "…", 411, 417, 418, 423, 428], "ζ = 1/4*": [13, 14, 24, 31, 37, 43, 44, 47, 48, 48, 49, 55, 55, 57, 59, "…", 411, 417, 418, 424, 427], "ζ = 1/2": [23, 23, 27, 27, 42, 42, 45, 45, 48, 48, 51, 51, 57, 57, 59, 59, 69, 69, 71, 71, 75, 75, 82, 82, 88, 88, 93, 93, 94, 94, "…", 388, 388, 399, 399, 409, 409, 417, 417, 426, 426]}, "(0, 0, ζ)": {"ζ = 0": [0, 0, 0, 30, 40, 44, 46, 47, 48, 49, 49, 51, 56, 59, 61, 67, 69, "…", 408, 415, 418, 423, 428], "ζ = 1/4*": [23, 25, 35, 39, 41, 44, 48, 48, 48, 51, 51, 53, 58, 59, 64, "…", 405, 415, 417, 424, 426], "ζ = 1/2": [39, 39, 42, 42, 46, 46, 49, 49, 50, 50, 54, 54, 59, 59, 63, 63, 68, 68, 76, 76, 82, 82, 83, 83, 89, 89, 96, 96, 101, 101, "…", 390, 390, 399, 399, 400, 400, 415, 415, 424, 424]}}, "density_of_states": {"bin_width_cm-1": 25, "percent_of_modes": [1, 8, 9, 9, 11, 9, 7, 2, 0, 2, 1, 6, 7, 8, 8, 6, 5, 1]}, "mean_frequency_cm-1": 207, "mean_frequency_by_element_cm-1": {"Cs": 53, "Ga": 184, "S": 252}, "debye_temperature_of_the_mean_frequency_K": 398, "widest_gap_cm-1": 33, "branch_groups": [{"branches": 60, "range_cm-1": [0, 195], "kinetic_energy_percent": {"Ga": 41, "S": 39, "Cs": 20}}, {"branches": 4, "range_cm-1": [228, 264], "kinetic_energy_percent": {"S": 72, "Ga": 28}}, {"branches": 6, "range_cm-1": [277, 295], "kinetic_energy_percent": {"S": 82, "Ga": 18}}, {"branches": 38, "range_cm-1": [302, 428], "kinetic_energy_percent": {"S": 75, "Ga": 25}}], "zero_point_energy_meV_per_atom": 38.6, "vibrational_free_energy_meV_per_atom": {"50 K": 38, "100 K": 33, "200 K": 14, "298 K": -15, "600 K": -144, "1000 K": -375}, "vibrational_entropy_J_per_K_mol_atoms": {"50 K": 4.8, "100 K": 12.1, "200 K": 23.9, "298 K": 32.4, "600 K": 48.9, "1000 K": 61.4}, "isochoric_heat_capacity_J_per_K_mol_atoms": {"50 K": 7.6, "100 K": 13.6, "200 K": 20.1, "298 K": 22.4, "600 K": 24.3, "1000 K": 24.7}, "isochoric_specific_heat_at_298_K_J_per_g_K": 0.402, "mean_on_site_force_constant_N_per_m": {"Cs": 25, "Ga": 194, "S": 147}, "rms_displacement_along_one_axis_at_298_K_Å": {"Cs": 0.159, "Ga": 0.11, "S": 0.121}, "rms_displacement_along_one_axis_at_0_K_Å": {"Cs": 0.051, "Ga": 0.045, "S": 0.056}, "rms_displacement_by_axis_at_298_K_Å": {"Cs": {"a": 0.145, "b": 0.166, "c": 0.166}, "Ga": {"a": 0.113, "b": 0.107, "c": 0.109}, "S": {"a": 0.118, "b": 0.12, "c": 0.127}}}, "structure": {"cell": {"a": 10.623, "b": 12.724, "c": 6.922, "beta": 91.06}, "sites": [["Cs", "4e", 0.1399, 0.0796, 0.3677], ["Ga", "4e", 0.1646, 0.7001, 0.4846], ["Ga", "4e", 0.3687, 0.038, 0.897], ["Ga", "4e", 0.4843, 0.724, 0.262], ["S", "4e", 0.0588, 0.6996, 0.7653], ["S", "4e", 0.1786, 0.534, 0.3713], ["S", "4e", 0.3344, 0.1908, 0.7479], ["S", "4e", 0.3572, 0.7089, 0.9936], ["S", "4e", 0.4543, 0.0505, 0.2118]], "relaxed_in": "r²SCAN+rVV10", "starting_structure": "a calculated one from the Materials Project"}, "ground_state": {"method": "r²SCAN+rVV10", "program": "dft", "energy_above_hull_meV_per_atom": 0, "magnetic_order": "none"}, "notes_on_the_results": {"notes": ["The optical frequencies at Γ are without the shift of the longitudinal modes, which takes none above the highest.", "The zone's boundary is listed only where a wave doubles the cell. The softest mode there has 48% of its kinetic energy on Ga, 36% on S and 16% on Cs, and moves the atoms mostly along c."]}, "run_times": {"this_property": ["r²SCAN+rVV10 single point, 247 runs: from 15 s (36 atoms, 32 k-points) to 2.9 min (72 atoms, 16 k-points) on 16 vCPUs, summing to 4.4 h.", "r²SCAN DFPT permittivity and Born charges with their ground state (36 atoms, 12 k-points, further k-points of its own for the field's response): 70 s on 16 vCPUs (Intel Xeon).", "phonopy, phonon spectrum and thermal properties from given force constants (36 atoms): 19 s on 4 vCPUs (Intel Xeon).", "phonopy, phonon density of states from given force constants (36 atoms): 2 s on 4 vCPUs (Intel Xeon).", "phonopy, phonon dispersion from given force constants (36 atoms): 2 s on 4 vCPUs (Intel Xeon).", "Together these used 70 vCPU-hours."]}}